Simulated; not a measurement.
{"formula": "ScNi2Ge2", "space_group": "P4/nmm", "property": "orbital make-up of the electronic states", "method": {"name": "r²SCAN, with Löwdin's projections of the states", "program": "our DFT code", "known_error": "In our tests on 61 crystals, our DFT code and VASP agreed within 0.05 eV on a centre and 1 point on a share nine times in ten, but another choice of orbitals often changes a share by 10 to 60% of itself, and typically moves a centre by 0.1 eV, or by 0.3 for an early metal's d and 0.7 for a metal's p."}, "notes": ["Our DFT code projects the states on free atoms' orbitals, made orthogonal by Löwdin's method, and our own script averages over energy, so counts and shares are approximate.", "A shell's centre is the mean energy of the middle 80% of its filled states, over all its element's atoms, and its marks are the means around their 10% and 90% points. Its count includes its share of the bonds, so a formally empty shell has one too.", "Energies are from the Fermi level, and states are counted down to −12 eV, or −17 for Sc 3d, Ge 4s and Ge 4p. A shell may have gaps between its marks, so its centre is a mean and needn't be a level. Weight in a distant band can pull a mark far out, and the centre too.", "Densities of states are of both spins, and are converged to about 5%, except beside narrow peaks and in dips. Those at the Fermi level are averaged over about 0.1 eV, so beside a steep edge they take in its tail.", "The rest of the states lies in shells that aren't named, such as most elements' outer s, or in no orbital, as between the atoms. Most metals' empty p shells aren't projected on, so their neighbours' counts and shares take in part of that weight.", "The d shell of Sc is wide enough to take in part of the neighbours' states, so its weight in the filled states and at the Fermi level can be too high."], "caution": "The crystal's structure or ground state is in some doubt; see the notes after the results.", "structure": {"origin_choice": 2, "cell": {"a": 3.896, "c": 9.721}, "sites": [["Sc", "2c", 0.25, 0.25, 0.2453], ["Ni", "2a", 0.75, 0.25, 0], ["Ni", "2c", 0.25, 0.25, 0.6325], ["Ge", "2b", 0.75, 0.25, 0.5], ["Ge", "2c", 0.25, 0.25, 0.8656]], "relaxed_in": "r²SCAN", "starting_structure": "a calculated one from the Alexandria database"}, "values": {"filled_shells": {"Sc 3d": {"electrons_per_atom": 1.8, "centre_eV": -2.14, "lower_mark_eV": -6.6, "upper_mark_eV": -0.3}, "Ni 3d": {"electrons_per_atom": 8.9, "centre_eV": -2.32, "lower_mark_eV": -3.9, "upper_mark_eV": -1.1}, "Ge 4s": {"electrons_per_atom": 1.4, "centre_eV": -9.45, "lower_mark_eV": -11.8, "upper_mark_eV": -4.7}, "Ge 4p": {"electrons_per_atom": 3.2, "centre_eV": -3.87, "lower_mark_eV": -7.2, "upper_mark_eV": -1.0}}, "states_at_the_fermi_level_per_eV_per_atom": 0.56, "mean_states_per_eV_per_atom_in_ranges_from_the_fermi_level": {"−1.5 to 0 eV": 0.68, "−0.3 to 0 eV": 0.67, "0 to 0.3 eV": 0.49, "0 to 1.5 eV": 0.4}, "shares_at_the_fermi_level_percent": {"Ni 3d": 43, "Sc 3d": 27, "Ge 4p": 22, "Ge 4s": 2, "the rest": 6}, "states_at_the_fermi_level_per_eV_per_atom_of_its_element": {"Sc 3d": 0.75, "Ni 3d": 0.6, "Ge 4s": 0.026, "Ge 4p": 0.31}}, "ground_state": {"method": "r²SCAN", "program": "our DFT code", "energy_above_hull_meV_per_atom": 39, "magnetic_order": "none", "kind_of_order_is_decided_in_this_method": false}, "notes_on_the_results": {"notes": ["Within 1.5 eV of the Fermi level the density of states, per eV and atom and averaged over about 0.1 eV, is highest (1.28) at the lower end of that range. Within 1.5 eV of the Fermi level it is lowest (0.20) at +1.45 eV.", "The remaining notes are on the crystal's structure and ground state.", "The magnetic order is undecided, since the lowest states are too close to rank with confidence."]}, "run_times": {"this_property": ["Our DFT code, r²SCAN single point with density of states (10 atoms, 324 k-points, 2,023-point k-mesh for the density of states): 11 s on 16 vCPUs (AMD EPYC)."]}}